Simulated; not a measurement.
{"reaction": "VI4 → VI3 + I", "what": "Loss of I from vanadium tetraiodide as a radical, in the gas", "about": "Each species is calculated as one uncharged molecule in vacuum, in its lowest form found, whatever its form in a real solid, liquid or vapour. Molecules are chosen to fill series, and some have never been made.", "series": ["Loss of I from MI4 as a radical, in the gas", "Loss of X from VX4 as a radical, in the gas", "Loss of I from VIₙ as a radical, in the gas"], "method": {"program": "The DFT code, in Gaussian basis sets, with all electrons and scalar relativity (X2C).", "structures": "Shapes, conformers and spins were searched with the learned potential OrbMol-v2. The lowest few of each spin were then relaxed in PBE0-D3(BJ), which also gave the harmonic vibrations. That used x2c-TZVPPall on C and H, and the energies' basis on other atoms.", "energies": "Single points on those structures, each with a search for lower electronic states, in x2c-TZVPPall (quadruple zeta from K on) with added diffuse functions, and with no counterpoise correction. Open shells are unrestricted, and so is a singlet where that lowers it. Each species has the spin that is lowest in ωB97M-V, which is the main method. ωB97M(2) is a double hybrid. Its second-order term can fail badly for a partly filled d shell, above all in the first row.", "CCSD(T)": "On restricted Hartree–Fock orbitals, in x2c-TZVPPall, plus MP2's change on going to x2c-QZVPPall with added diffuse functions. Hf to Hg instead have cc-pwCVTZ-PP and cc-pwCVQZ-PP, with core potentials. The valence is correlated, with any shells just under it, and the rest is frozen. It isn't extrapolated to a complete basis. Where CCSD(T)'s reference wasn't Hartree–Fock's lowest determinant, both runs of MP2 kept that reference, by maximum overlap. ", "thermal_terms": "An ideal gas at 1 bar, of rigid rotors with PBE0-D3(BJ)'s unscaled harmonic vibrations. The entropy of modes under about 100 cm⁻¹ is damped by Grimme's formula. Only one conformer counts, so entropies and free energies of floppy molecules are rough. All the methods share these terms, and the spin–orbit shift.", "charges_and_bond_orders": "Intrinsic charges and spin populations come from the DFT code's own form of intrinsic atomic orbitals, and bond orders are Wiberg–Mayer indices in similar orbitals.", "spin_orbit_coupling": "Its shift is that of self-consistent two-component PBE0, in a triple-zeta basis with spin–orbit core potentials on heavy atoms. A light degenerate radical has its first-order lowering instead, and a free F, Cl or Br atom has its hydride's shift plus that lowering (an atom's from the DFT code's built-in PBE atom)."}, "check_against_measurements": "On 30 measured transition metals' bond enthalpies (nearly all to F, Cl or methyl, and none of them to Zr or Hf), ωB97M-V is off by a mean of 18 kJ/mol (4.8%), and passes the marks that were set beforehand. Its changes between like molecules are 23% off, and 47 of the 49 clear ones have the right sign. The other methods' mean errors are PBE0-D3(BJ) 3.7%, r²SCAN-D4 6.2%, ωB97M(2) 5.3%, CCSD(T) 3.8% on 25. CCSD(T)'s leaves out 1 case with a free Cu atom or opposed spins, withheld by a rule made after this check showed that such values can be far off.", "check_of_the_search": "Of 139 random reactions that were searched again, with 2.5 times the effort and other random starts, 0 of 263 species and 2 of 32 saddles came out over 4 kJ/mol lower. The largest fall in a barrier was 41 kJ/mol (13%). The reaction enthalpies moved by a mean of 0.1 kJ/mol (0.04%). That leaves out 1 whose repeat hadn't ended.", "doubts": ["Some of these results are doubtful; see the notes after them."], "products_less_reactants": {"enthalpy_at_298_K_kJ_per_mol": {"ωB97M-V": 129.0, "PBE0-D3(BJ)": 168.6, "r²SCAN-D4": 203.2, "ωB97M(2)": 228.6, "CCSD(T)": 185.4}, "agreement": "The 5 values agree on its sign. They span 100 kJ/mol, or 77% of ωB97M-V's.", "its_parts_kJ_per_mol": {"ωB97M-V electronic energy": 159.3, "spin–orbit shift": -29.1, "PBE0-D3(BJ) zero-point energy": -2.7, "heating to 298 K": 1.5}, "PBE0-D3(BJ)_entropy_at_298_K_J_per_mol_K": 148, "ωB97M-V_Gibbs_energy_at_1_bar_kJ_per_mol": {"298 K": 85, "500 K": 53, "700 K": 22}, "D3(BJ)_dispersion's_part_of_PBE0's_value_kJ_per_mol": 15.8}, "the_broken_bond_in_PBE0-D3(BJ)": {"ligand": "I", "distances_Å": {"V–I": 2.486}, "bond_order": 1.11, "relaxed_force_constant_N_per_m": 178, "ligand's_intrinsic_charge_e": -0.21, "ligand's_Bader_charge_e": -0.36, "electronic_energy_to_part_the_unrelaxed_fragments_kJ_per_mol": 223, "their_relaxation_afterwards_kJ_per_mol": {"the rest": -25, "the ligand": 0}}, "ceilings_on_the_rate": {"method": "A rough ceiling, as no path was searched: the equilibrium constant, times the rate at which the two products would rejoin if every collision of hard spheres 5 Å across did so, and at most kT/h. A barrier to rejoining, a change of spin or the need to line up makes the real rate lower, perhaps by powers of ten. It's the forward rate alone, in the high-pressure limit, so a small molecule at a reactor's pressure can be far slower, and a surface far faster. The rates aren't checked against measurements, and an error of 10 kJ/mol changes one 8-fold at 300 °C. The methods share their entropies, whose error can be tenfold too, and isn't in the spread.", "200 °C": {"log10_of_the_rate_per_s": {"ωB97M-V": 3.2, "PBE0-D3(BJ)": -1.1, "r²SCAN-D4": -4.9, "ωB97M(2)": -7.8, "CCSD(T)": -3.0}, "spread_across_methods_in_powers_of_ten": 11.0, "in_ωB97M-V": {"set_by": "the products' parting", "ΔH_kJ_per_mol": 128, "log10_of_the_prefactor_of_exp(−ΔH/RT)_per_s": 17.4}}, "300 °C": {"log10_of_the_rate_per_s": {"ωB97M-V": 5.7, "PBE0-D3(BJ)": 2.1, "r²SCAN-D4": -1.0, "ωB97M(2)": -3.3, "CCSD(T)": 0.6}, "spread_across_methods_in_powers_of_ten": 9.1, "in_ωB97M-V": {"set_by": "the products' parting", "ΔH_kJ_per_mol": 128, "log10_of_the_prefactor_of_exp(−ΔH/RT)_per_s": 17.4}}, "400 °C": {"log10_of_the_rate_per_s": {"ωB97M-V": 7.5, "PBE0-D3(BJ)": 4.4, "r²SCAN-D4": 1.7, "ωB97M(2)": -0.2, "CCSD(T)": 3.1}, "spread_across_methods_in_powers_of_ten": 7.7, "in_ωB97M-V": {"set_by": "the products' parting", "ΔH_kJ_per_mol": 128, "log10_of_the_prefactor_of_exp(−ΔH/RT)_per_s": 17.4}}}, "species": [{"species": "VI4", "name": "vanadium tetraiodide", "formula": "I4V", "spin": "doublet", "⟨S²⟩_in_ωB97M-V": 0.799, "starts_relaxed": {"by the learned potential": 16, "by DFT, until clearly higher": 5}, "in_PBE0-D3(BJ)": {"bonds_to_the_centre": [{"ligand": "I", "count": 4, "distances_Å": {"V–I": 2.485}, "bond_order": 1.11, "relaxed_force_constant_N_per_m": 178, "ligand's_intrinsic_charge_e": -0.21}], "angles_degrees": {"I–V–I": [108, 110]}, "centre's_charge_e": {"intrinsic": 0.83, "Bader": 1.45}, "centre's_intrinsic_spin_population": 1.27, "dipole_moment_D": 0.0, "highest_filled_level_eV": -7.31, "orbital_gap_eV": 2.71, "zero_point_energy_kJ_per_mol": 8.5, "entropy_at_298_K_J_per_mol_K": 424, "strongest_harmonic_infrared_bands_[cm⁻¹,km/mol]": [[316, 146], [339, 42]], "atoms_Å": "V 0.000 0.000 0.000; I 0.493 -2.256 -0.919; I -2.428 0.225 0.483; I 0.701 1.678 -1.693; I 1.234 0.353 2.129"}}, {"species": "VI3", "name": "vanadium triiodide", "formula": "I3V", "spin": "triplet", "⟨S²⟩_in_ωB97M-V": 2.05, "spins_tried": ["singlet", "triplet"], "electronic_energies_of_other_low_spins_over_this_one_kJ_per_mol": {"broken-symmetry singlet (a mixture of spins, with ⟨S²⟩ = 0.96 in ωB97M-V)": {"ωB97M-V": 43.7, "PBE0-D3(BJ)": 42.0, "r²SCAN-D4": 39.2, "ωB97M(2)": 35.8}}, "starts_relaxed": {"by the learned potential": 22, "by DFT, until clearly higher": 10}, "in_PBE0-D3(BJ)": {"bonds_to_the_centre": [{"ligand": "I", "count": 2, "distances_Å": {"V–I": 2.513}, "bond_order": 1.0, "relaxed_force_constant_N_per_m": 165, "ligand's_intrinsic_charge_e": -0.33}, {"ligand": "I", "count": 1, "distances_Å": {"V–I": 2.501}, "bond_order": 1.06, "relaxed_force_constant_N_per_m": 174, "ligand's_intrinsic_charge_e": -0.31}], "angles_degrees": {"I–V–I": [115, 123]}, "centre's_charge_e": {"intrinsic": 0.96, "Bader": 1.39}, "centre's_intrinsic_spin_population": 2.3, "dipole_moment_D": 0.62, "highest_filled_level_eV": -7.27, "orbital_gap_eV": 3.26, "zero_point_energy_kJ_per_mol": 5.8, "entropy_at_298_K_J_per_mol_K": 391, "strongest_harmonic_infrared_bands_[cm⁻¹,km/mol]": [[310, 134], [344, 77]], "atoms_Å": "V 0.000 0.000 0.000; I -0.595 -0.243 -2.429; I 1.775 1.567 0.806; I -1.331 -1.456 1.557"}}, {"species": "I", "name": "iodine atom", "formula": "I", "smiles": "[I]", "spin": "doublet", "⟨S²⟩_in_ωB97M-V": 0.753}], "notes_on_the_results": {"doubts": ["ωB97M-V's reaction energy is 56 kJ/mol below CCSD(T)'s 216 (both electronic), so the main value is unsure.", "The DFT code warned of VI4 in CCSD(T) (reference not lowest), so that method's value is less sure.", "The DFT code warned of VI3 in CCSD(T) (large singles, reference not lowest), so that method's value is less sure."]}, "run_times": ["search over shapes, conformers and spins, with the learned potential OrbMol-v2, 2 runs (4 to 5 atoms): 16 s each on 4 vCPUs (AMD EPYC).", "PBE0-D3(BJ) relaxations and vibrations, in the DFT code (5 atoms): 3,985 s on 8 vCPUs (AMD EPYC).", "single points in four functionals, with PBE0's charges and bond orders, in the DFT code (5 atoms): 676 s on 8 vCPUs (AMD EPYC).", "PBE0-D3(BJ) relaxations and vibrations, in the DFT code, 2 runs (1 to 4 atoms): 6 to 14,823 s each on 4 vCPUs (AMD EPYC).", "single points in four functionals, with PBE0's charges and bond orders, in the DFT code, 3 runs (1 to 4 atoms): 7 to 911 s each on 4 vCPUs (AMD EPYC).", "PBE0 single points without and with spin–orbit coupling, in the DFT code, 3 runs (1 to 5 atoms): 4 to 349 s each on 4 vCPUs (AMD EPYC).", "CCSD(T) in a triple-zeta basis, and MP2 in a quadruple-zeta one, in the DFT code, in which at least one calculation stopped for want of memory, 2 runs (5 atoms): 1,300 to 1,641 s each on 16 vCPUs (AMD EPYC).", "CCSD(T) in a triple-zeta basis, and MP2 in a quadruple-zeta one, in the DFT code, 2 runs (5 atoms): 4,072 to 5,515 s each on 32 vCPUs (AMD EPYC, Intel Xeon).", "CCSD(T) in a triple-zeta basis, and MP2 in a quadruple-zeta one, in the DFT code, 2 runs (4 atoms): 1,816 to 1,928 s each on 16 vCPUs (AMD EPYC, Intel Xeon).", "CCSD(T) in a triple-zeta basis, and MP2 in a quadruple-zeta one, in the DFT code (1 atoms): 5 s on 4 vCPUs (AMD EPYC).", "PBE0-D3(BJ) single points of the two unrelaxed fragments, in the DFT code (4 atoms): 134 s on 4 vCPUs (AMD EPYC)."]}